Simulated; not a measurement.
{"formula": "LaYIn", "space_group": "P6_3/mmc", "property": "relaxed structure and formation energy", "method": {"name": "r²SCAN", "program": "dft", "known_error": "On alloys and other crystals with few anions or none in our tests, it missed measured formation enthalpies by 0.05 eV per atom and volumes by 1.5% on average. Its competing phases and elements may have used any of our builds. Put on one zero, their energies agreed within 0.13 meV per atom in nine of ten, but about one magnetic run in fifty ended in another state."}, "notes": ["A learned potential took the relaxation's first steps, and DFT finished it. No distortion of lower symmetry was looked for, except any that an order of spins or orbitals brings, so the crystal may be unstable against one.", "The hull is built from a list of measured and predicted phases of these elements, in the same method. Most of those were relaxed by a learned potential and then loosely by DFT, which in a few left the potential's cell as it was.", "In our tests the cohesive energies of 22 transition metals missed by 0.4 eV per atom on average, and a compound carries its elements' errors in proportion.", "The states at the Fermi level are averaged over about 0.1 eV.", "The formation energy is relative to double hcp La, hcp Y (ferromagnetic in r²SCAN, unlike the real metal; the moments lower that metal by about 40 meV per Y atom) and tetragonal In.", "Our list of phases has no other structure of this formula, so none was compared."], "caution": "Some of these results are doubtful; see the notes after them.", "values": {"formation_energy_eV_per_atom": -0.476, "energy_above_hull_meV_per_atom": 26, "cohesive_energy_eV_per_atom": 3.96, "band_gap_eV": 0.0, "states_at_fermi_level_per_eV_per_atom": 0.94, "unenhanced_sommerfeld_coefficient_mJ_per_K2_per_mol_of_atoms": 2.22, "density_g_per_cm3": 6.18, "volume_Å3_per_atom": 30.68, "magnetic_order": "ferromagnetic", "kind_of_order_is_decided_in_this_method": true, "net_moment_μB_per_formula_unit": 1.0, "dimensions_of_bonding": 3, "is_polar": false, "nearest_neighbours_Å": {"Y–In": 3.19, "La–La": 3.47}, "neighbours": {"La": "2 La at 3.47 Å, 6 In at 3.64 Å and 6 Y at 3.64 Å", "Y": "5 In (3 at 3.19 and 2 at 3.47 Å) and 6 La at 3.64 Å", "In": "5 Y (3 at 3.19 and 2 at 3.47 Å) and 6 La at 3.64 Å"}, "lowest_mixture_of_other_formulas": [{"formula": "Y3In2", "space_group": "I4/mcm", "share_of_atoms": 0.556, "formation_energy_eV_per_atom": -0.592, "structure_is_by_analogy": true}, {"formula": "La3In", "space_group": "P6_3/mmc", "share_of_atoms": 0.444, "formation_energy_eV_per_atom": -0.392, "structure_is_by_analogy": true}], "energy_above_that_mixture_meV_per_atom": 26}, "structure": {"cell": {"a": 5.533, "c": 6.944}, "sites": [["La", "2a", 0, 0, 0], ["Y", "2c", "1/3", "2/3", 0.25], ["In", "2d", "1/3", "2/3", 0.75]], "relaxed_in": "r²SCAN", "before_relaxation": {"source": "a calculated one from the Alexandria database", "space_group": "P6_3/mmc", "cell": {"a": 5.552, "c": 6.836}, "sites": [["La", "2a", 0, 0, 0], ["Y", "2c", "1/3", "2/3", 0.25], ["In", "2d", "1/3", "2/3", 0.75]]}}, "notes_on_the_results": {"notes": ["The La₃In in the mixture lies 6 meV per atom below a measured form, which is in space group Pm-3m (COD 1538828).", "DFT often gives a metal weak moments that the real one lacks, so this one's may not be real."]}, "run_times": {"relaxation_and_ground_state": ["The learned potential PET-MAD, first guess at the structure, which DFT may not use (6 atoms): 15 s on 4 vCPUs (AMD EPYC).", "r²SCAN single point, 10 runs (6 atoms): from 7 s (294 k-points, light settings) to 27 s (567 k-points, spin-polarised) on 4 vCPUs (AMD EPYC), summing to 3.2 min.", "r²SCAN single point, 5 runs (12 atoms, spin-polarised): from 11 s to 41 s (both of those: 144 k-points, light settings) on 16 vCPUs (AMD EPYC), summing to 2.1 min.", "r²SCAN relaxation, 4 runs (spin-polarised, 5 steps): from 12 s (6 atoms, 294 k-points) to 30 s (12 atoms, 120 k-points) on 16 vCPUs (AMD EPYC), summing to 82 s.", "r²SCAN single point with band energies (6 atoms, 700 k-points, bands at 114 k-points, spin-polarised): 12 s on 16 vCPUs (AMD EPYC).", "Together these used 72 vCPU-minutes."]}}